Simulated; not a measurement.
{"formula": "CaI2·2H2O", "space_group": "C2/m", "property": "electric field gradients and quadrupole couplings", "method": {"name": "r²SCAN+rVV10", "program": "dft", "known_error": "In our tests on 74 crystals, 83 quadrupole couplings of various elements lay typically 10% from the measured ones, and within 25% four times in five, though small ones can be far off."}, "notes": ["The gradients are for atoms at rest. Vzz is the tensor's principal value of largest size. A coupling is the size of eQVzz/h, for the isotope's tabulated quadrupole moment Q (Stone, IAEA, INDC(NDS)-0833, 2021).", "Spin–orbit coupling is left out, which can move the gradients at and beside I. In our tests it moved some heavy elements' by next to nothing, and Bi's in Bi₂Se₃ by over half.", "Our tests had no ²H. Where water or a CH₃, NH₃ or NH₄ group turns, a measured coupling is an average, and can be far smaller.", "The remaining notes are on the crystal's structure and ground state.", "The gap in r²SCAN+rVV10 is typically 20 to 30% too narrow, by our tests.", "With spin–orbit coupling a gap in r²SCAN+rVV10 is usually too narrow, so it needn't be nearer the real one than the gap without."], "structure": {"cell": {"a": 8.577, "b": 9.366, "c": 4.432, "beta": 97.47}, "sites": [["Ca", "2a", 0, 0, 0], ["O", "4g", 0, 0.2458, 0], ["H", "8j", 0.0679, 0.3085, 0.1341], ["I", "4i", 0.2598, 0, 0.5565]], "relaxed_in": "r²SCAN+rVV10", "starting_structure": "a calculated one, made by putting other elements into a structure from the Materials Project or the Crystallography Open Database and relaxing it with the learned potential PET-OMat"}, "values": {"sites": {"Ca": {"Vzz_1e21_V_per_m2": -4.6, "asymmetry": 0.07, "isotope": "43Ca", "quadrupole_coupling_size_MHz": 4.54, "highest_NQR_line_MHz": 0.971}, "O": {"Vzz_1e21_V_per_m2": -15.3, "asymmetry": 0.73, "isotope": "17O", "quadrupole_coupling_size_MHz": 9.45, "highest_NQR_line_MHz": 2.61}, "H": {"Vzz_1e21_V_per_m2": 3.89, "asymmetry": 0.14, "isotope": "2H", "quadrupole_coupling_size_MHz": 0.269, "highest_NQR_line_MHz": 0.211}, "I": {"Vzz_1e21_V_per_m2": 8.09, "asymmetry": 0.69, "Vzz_axis": "at 44° to the line to its nearest atom, an H", "isotope": "127I", "quadrupole_coupling_size_MHz": 135, "highest_NQR_line_MHz": 37.5}}}, "ground_state": {"method": "r²SCAN+rVV10", "program": "dft", "energy_above_hull_meV_per_atom": 3, "magnetic_order": "none"}, "notes_on_the_results": {"notes": ["By Löwdin's projections, I's p orbital along the axis of Vzz holds 1.80 electrons, and the two across it 1.86 each on average. These counts move charge from anions to cations, so they compare only between sites with like neighbours, and to about 0.03 electron. In our tests an imbalance of under 0.2 electron followed the gradient poorly."]}, "run_times": {"this_property": ["r²SCAN+rVV10 single point with electric field gradients (9 atoms, 224 k-points): 12 s on 4 vCPUs (Intel Xeon).", "r²SCAN+rVV10 single point (9 atoms, 224 k-points): 19 s on 4 vCPUs (Intel Xeon).", "Together these used 2.1 vCPU-minutes."]}}